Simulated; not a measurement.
{"formula": "Ta", "space_group": "Im-3m", "property": "relaxed structure and ground state", "method": {"name": "r²SCAN+D4", "program": "dft", "in_general": "The crystal is relaxed with density functional theory in a plane-wave PAW code, using r²SCAN+D4, with spin. That is r²SCAN, a meta-GGA functional, with the D4 correction for dispersion forces. DFT starts from a learned potential's guess (PET-MAD or PET-OMat) where that lies near the starting structure, and from the starting structure too where the guess goes far. A few collinear magnetic orders are tried wherever a moment survives, and the relaxation keeps the starting symmetry unless such an order lowers it. All this is at 0 K, for perfectly ordered crystals, without zero-point energy, spin–orbit coupling or a Hubbard U. D4 adds an attraction between pairs of atoms, whose strength goes by their elements, their numbers of neighbours and their estimated charges, and a term for triples. For many elements the pairs' strength can change abruptly with the number of neighbours, which put steps of up to 40 meV per atom in the energies of their measured crystals as we scaled the cells. Such steps turned up with Be, Na, Mg, K, Ca, Cr, Mn, Fe, Co, Ni, Rb, Sr, Tc, Ru, Pd, In, Sn, Cs, Ba, Eu, Re, Os, Tl and Pb, though seldom with some of them. Smaller ones, of up to about 7 meV per atom, also turned up with some of the other elements, most often Mo and W."}, "structure": {"cell": {"a": 3.301}, "sites": [["Ta", "2a", 0, 0, 0]], "relaxed_in": "r²SCAN+D4", "starting_structure": "a measured one from the Crystallography Open Database", "before_relaxation": {"space_group": "Im-3m", "cell": {"a": 3.303}, "sites": [["Ta", "2a", 0, 0, 0]]}}, "values": {"volume_Å3_per_atom": 17.98, "density_g_per_cm3": 16.71, "formation_energy_eV_per_atom": 0.0, "band_gap_eV": 0.0, "magnetic_order": "none"}, "measured": ["Measured at an unlisted temperature: a = 3.303 Å (Mueller, Scripta Metallurgica, 1977; COD 1541266). The relaxed volume is 0.2% smaller."], "notes_on_the_results": {"notes": ["Relaxed Ta: space group Im-3m, 1 atom in the primitive cell, 17.98 Å³ per atom, 16.71 g/cm³", "Neighbours: Ta has 14 Ta (8 at 2.86 and 6 at 3.30 Å).", "Formation energy: 0.000 eV per atom, from bcc Ta (space group Im-3m).", "Magnetism: no moments. No lower state came from starting with parallel or opposed spins.", "Band gap (r²SCAN+D4): none, so it is a metal. The density of states at the Fermi level, averaged over about 0.1 eV, is 1.22 per eV per atom."]}, "run_times": {"this_calculation": ["r²SCAN+D4 single point, 7 runs: from 1 s (1 atom, 8×8×8 k-mesh, spin-polarised) to 8 s (2 atoms, 2,048 k-points, spin-polarised, light settings) on 4 vCPUs (AMD EPYC), summing to 16 s.", "r²SCAN+D4 relaxation, 2 runs (1 atom): 4 s (17×17×17 k-mesh, 5 steps) and 5 s (23×23×23 k-mesh, 4 steps) on 4 vCPUs (AMD EPYC).", "r²SCAN+D4 single point with band energies (1 atom, 14×14×14 k-mesh, bands at 376 k-points): 2 s on 4 vCPUs (AMD EPYC).", "Together these used 1.8 vCPU-minutes."]}}